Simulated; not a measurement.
{"formula": "CrI2F2", "space_group": "Cmmm", "property": "Bader charges", "method": {"name": "r²SCAN+U+rVV10 (U = 1 eV on Cr), with Bader's analysis of the density", "program": "our DFT code", "known_error": "In our tests on over 100 crystals, our DFT code's and VASP's mean charges of an element differed by 0.01 e in the median, and by about 0.3 e at most, in perchlorates, where our DFT code's match a calculation with all the electrons."}, "notes": ["A Bader charge is not an oxidation state: in a salt it's usually smaller, and in an alloy it also counts how the atoms share the space.", "Our own script averages the atoms' charges, and gives any maximum of the density on a bond between two like atoms of a non-metal or metalloid to those atoms.", "Electrons between the atoms, as in an electride, count as an atom's unless the density has a maximum there.", "The values leave out spin–orbit coupling.", "The remaining notes are on the crystal's structure and ground state.", "r²SCAN+U+rVV10 can choose the wrong magnetic order, or give one to a crystal that really has none."], "caution": "The crystal's structure or ground state is in some doubt; see the notes after the results.", "values": {"mean_charges_e": {"Cr": 1.76, "I": -0.15, "F": -0.73}, "mean_basin_volumes_Å3": {"Cr": 9.5, "I": 39.5, "F": 14.6}}, "structure": {"cell": {"a": 8.18, "b": 9.373, "c": 3.071}, "sites": [["Cr", "2a", 0, 0, 0], ["I", "4i", 0, 0.2944, 0], ["F", "4h", 0.1481, 0, 0.5]], "relaxed_in": "r²SCAN+U+rVV10 (U = 1 eV on Cr)", "starting_structure": "a calculated one, made by putting other elements into a structure from the Materials Project or the Crystallography Open Database and relaxing it with the learned potential PET-OMat"}, "ground_state": {"method": "r²SCAN+U+rVV10", "program": "our DFT code", "energy_above_hull_meV_per_atom": 124, "magnetic_order": "antiferromagnetic"}, "notes_on_the_results": {"notes": ["The remaining notes are on the crystal's structure and ground state.", "The crystal comes out as a metal with its U, which suits insulators: a U favours moments, and an order of charges or orbitals that would open a gap can be missed."]}, "run_times": {"this_property": ["Our DFT code, r²SCAN+U+rVV10 single point with Bader charges (10 atoms, 390 k-points, spin-polarised): 24 s on 16 vCPUs (Intel Xeon)."]}}